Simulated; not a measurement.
{"formula": "Ba4IrSn", "space_group": "C2/c", "property": "magnetic ground state among collinear orders", "method": {"name": "r²SCAN", "program": "dft", "known_error": "On metals with no moment on V to Ni or in an f shell in our tests, it told rightly whether a magnet has a net moment or is an antiferromagnet in 4 of 7, gave moments to 7 of 18 that have no magnetic order, and made weak magnets' moments several times too large. Its competing phases and elements may have used any of our builds. Put on one zero, their energies agreed within 0.13 meV per atom in nine of ten, but about one magnetic run in fifty ended in another state."}, "notes": ["The moments are spins alone, and a site's is that within a sphere whose radius is about 0.4 of its atom's shortest bond.", "A label such as Ba1 counts that element's sites, in the structure's order.", "The values with spin–orbit coupling rest on a further run, with no atom moved and the spins started along c. All the others leave it out.", "The polarisation is averaged over about 0.1 eV."], "caution": "Some of these results are doubtful; see the notes after them.", "structure": {"cell": {"a": 10.174, "b": 14.986, "c": 7.136, "beta": 118.29}, "sites": [["Ba", "8f", 0.1121, 0.1653, 0.0745], ["Ba", "8f", 0.2147, 0.4333, 0.3186], ["Ir", "4e", 0, 0.9981, 0.25], ["Sn", "4e", 0, 0.633, 0.25]], "relaxed_in": "r²SCAN", "starting_structure": "a calculated one from the Alexandria database"}, "values": {"magnetic_order": "ferromagnetic", "kind_of_order_is_decided_in_this_method": false, "net_moment_μB_per_formula_unit": 0.84, "magnetisation_T": 0.041, "site_moments_μB": {"Ba1": 0.04, "Ba2": 0.04}, "spin_polarisation_at_fermi_level_percent": 22, "with_spin_orbit": {"net_spin_moment_μB_per_formula_unit": 0.81}, "without_it_on_the_same_k_points": {"net_spin_moment_μB_per_formula_unit": 0.84}, "list_of_orders": [{"order": "parallel spins", "energy_meV_per_magnetic_atom": 0}, {"order": "no moments", "energy_meV_per_magnetic_atom": 12.4}]}, "ground_state": {"method": "r²SCAN", "program": "dft", "energy_above_hull_meV_per_atom": 88}, "notes_on_the_results": {"notes": ["By their coarse meshes of k-points, the list's energies can be several meV off.", "The crystal's relaxation moved far from the starting structure.", "The magnetic order is undecided, since a rougher run with opposed spins, which are slight within the atomic spheres, ended near or below parallel spins and wasn't followed up. The values are for the lowest of the other states. DFT often gives a metal weak moments that the real one lacks, so this one's may not be real.", "No state is clearly lower than this one, of those found from eight collinear starts. The list's distances and energies, per Ba or Sn atom, are from rougher runs with fewer k-points, on the structure relaxed from parallel spins. With the two compared states relaxed and with the full k-points, the best other state lies 10.2 meV per Ba or Sn atom higher. Most of the moment lies outside the spheres of the atoms that count as magnetic, so these energies aren't couplings between those atoms' spins. One rougher run, whose opposed spins are slight within the atomic spheres, ended 1.0 meV per Ba or Sn atom above parallel spins, and isn't counted among the other states. So parallel spins may lead by less or not at all."]}}